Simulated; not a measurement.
{"material": "amorphous SiO₂/largely crystalline HfO₂ with an oxide layer of 50% Mg and 50% Nb, at 10.9×10¹⁴ cations/cm²", "family": "thinner and thicker dipole layers between amorphous silica and largely crystalline hafnia", "design": {"dopant": "Mg", "codopant": "Nb", "share": 50, "cations": 12}, "added_cations_1e14_per_cm2": {"Mg": 5.44, "Nb": 5.44}, "method": "Learned potentials made this structure. NEP89 quenched the two films, and PET-MAD relaxed them, and then, with every mass set to 25 u, melted the middle of the stack at 5000 K, held it at 3200 K for 4.5 ps, cooled it to 1400 K in 9 ps and then to 100 K, and relaxed it. r²SCAN at 500 eV (PAW, Γ point, dipole correction) then relaxed it for up to 12 steps, towards 0.12 eV/Å. Atoms tagged 0 stayed where the potentials put them, and those tagged 2 moved as one body. The undoped stacks' and crystalline oxides' values were calculated beforehand in the DFT code, with the same PAW files. A threshold shift is the vacuum step of a blank, which is the same stack with a layer of HfO₂, less this stack's. The blank's layer has as many cations as this one. What HSE06 adds to the blank is taken from a blank with eight. No cell was tested for whether bonds still join the silica to the hafnia.", "check_against_measurements": "At this dose the method failed its check. With La, Al and Y, mean shifts from the blank were 0.37 V off, where predicting no shift gives 0.29, though the three came out in the measured order. From the stack with no layer, which wasn't the check's zero, they were 0.20 V off. The measured values were interpolated or scaled from other doses, and the other elements and quantities are unchecked at this one. Measured with Mg alone, in other stacks: −0.2 V (Ritzenthaler et al., ICICDT 2015) and −0.5 V (Sato et al., VLSI Symposium 2008), both at unknown doses. No measured shift was compared for Nb.", "limits": "There is no silicon channel, gate metal or fixed charge, and the layer was put at the interface by hand. The potentials have no explicit long-range electrostatics. PET-MAD's energies favour large dipoles more than r²SCAN's do, so it probably exaggerates differences between layers. The slab's free faces can set its gap. The melt's height is fixed by an assumed volume for each oxide, which the added thickness mostly repeats.", "note": "This is one small glass. Its step scatters from glass to glass by 0.6 to 1.2 V, depending on the layer, so only the mean of many is a prediction. A state's shares are as the DFT code divides it among the atoms, and another division would give other shares.", "zero_of_the_shifts": "The blank only adds HfO₂ to HfO₂, which should shift nothing, yet its vacuum step lies 0.41 ± 0.05 V from that of the stack with no layer, for an unknown cause. So the zero of these shifts is unsure by about that much, and those from the blank were mostly more negative than the measured ones. This layer's mean shift is negative from the blank and positive from the stack with no layer, so the calculation doesn't show which way it moves a threshold.", "threshold_shift_of_all_cells_V": {"mean": -0.16, "standard_error": 0.075, "cells": 128, "mean_from_the_stack_with_no_layer": 0.25}, "r2SCAN": {"vacuum_step_hafnia_less_silica_eV": -0.328, "slab_gap_eV": 2.937, "highest_filled_state_shares": {"O": 0.94, "Si": 0.0, "Hf": 0.06, "Nb": 0.0, "Mg": 0.0}, "lowest_empty_state_shares": {"O": 0.31, "Si": 0.0, "Hf": 0.08, "Nb": 0.6, "Mg": 0.01}, "threshold_shift_V": -0.929, "largest_force_left_eV_per_angstrom": 0.124, "dopants": {"Mg": {"effective_coordination_number": 4.61, "oxygen_bond_angstrom": 2.061, "share_of_its_oxygens_on_Si": 0.27, "share_of_its_oxygens_on_Hf": 0.59}, "Nb": {"effective_coordination_number": 4.39, "oxygen_bond_angstrom": 1.904, "share_of_its_oxygens_on_Si": 0.04, "share_of_its_oxygens_on_Hf": 0.7}}, "Si_O_Si_bridges": 44, "oxygens_on_one_Si": 8, "O_O_bonds": 0}, "HSE06_on_that_structure": {"vacuum_step_hafnia_less_silica_eV": -0.382, "slab_gap_eV": 4.001}, "structure_from_the_learned_potentials": {"cell_angstrom": [10.5, 10.5, 30.0], "elements": "O Si Si O O Si Si O O Si O O Si O O O O O Si O O O O O O O O O Si O O Si O O O Si Si O O O Si O O O Si O O Si O O Si Si Si O Si O O O O Si O O Si Si Si O Si Si O O O O Hf Hf O Hf Hf O O O Hf Hf O O O O O O O O O O Hf O O O Hf Hf Hf O O O O O O Hf O Hf O O O O O O O O O Hf Hf Hf O O O Hf O O O Hf O O Hf Hf Hf O O Hf O O Hf O O Hf O Hf O Nb O Mg Mg O O Nb O O O Mg O O O Nb O O O Mg Nb O O O Mg Nb Mg O O O O O Nb", "tags": "100010111110100100110000101010101110111100001000010111000110101000100110121112112212122212122221121221112221121211222221211111121211212222111122111111111111111111111111111111111", "positions_angstrom": [[10.316, 0.074, 9.961], [2.773, 7.508, 6.076], [5.548, 6.995, 6.88], [3.584, 1.217, 7.821], [3.071, 0.704, 10.473], [3.217, 6.475, 8.586], [10.481, 4.881, 10.531], [2.859, 2.542, 12.284], [5.079, 9.948, 9.5], [5.67, 9.358, 10.917], [8.237, 2.56, 9.166], [2.497, 7.604, 7.675], [2.673, 0.957, 12.044], [8.548, 8.969, 5.918], [0.393, 4.509, 6.654], [10.097, 8.786, 11.91], [6.854, 7.806, 7.392], [10.115, 5.268, 9.017], [4.208, 0.846, 9.301], [6.877, 8.248, 11.085], [9.142, 8.653, 8.488], [6.147, 5.694, 6.118], [2.276, 0.732, 5.688], [8.913, 0.657, 7.455], [1.337, 4.025, 10.736], [10.33, 0.14, 5.31], [1.101, 0.47, 12.208], [8.212, 4.478, 7.362], [10.24, 10.368, 11.574], [4.796, 1.503, 5.538], [9.198, 4.09, 11.114], [2.027, 4.667, 6.608], [3.07, 6.66, 10.152], [8.9, 0.493, 12.197], [5.205, 2.062, 9.729], [0.05, 9.358, 8.908], [5.288, 3.681, 9.559], [3.343, 0.136, 13.28], [6.174, 0.051, 11.981], [5.664, 6.217, 12.276], [6.69, 4.342, 6.819], [7.545, 0.778, 5.194], [4.416, 7.71, 5.924], [2.776, 3.269, 6.198], [7.506, 0.806, 11.451], [5.593, 3.934, 7.961], [2.401, 5.958, 5.64], [9.656, 5.201, 7.47], [9.346, 6.672, 6.859], [7.325, 2.38, 11.646], [8.824, 0.057, 5.923], [2.764, 3.968, 11.526], [0.646, 7.733, 11.227], [0.857, 8.21, 9.703], [1.202, 10.078, 6.016], [2.55, 5.073, 8.096], [4.798, 6.534, 8.24], [0.106, 6.24, 11.37], [3.976, 4.156, 10.41], [6.364, 1.635, 5.951], [6.614, 4.352, 10.23], [6.475, 1.238, 7.534], [7.882, 3.4, 10.522], [3.366, 1.736, 6.305], [7.773, 1.135, 8.517], [0.888, 9.844, 7.606], [6.825, 7.326, 12.473], [8.456, 7.984, 7.184], [6.737, 3.186, 5.706], [2.874, 5.108, 12.699], [7.564, 0.272, 9.884], [1.851, 8.677, 5.422], [4.369, 8.787, 20.648], [4.528, 2.192, 24.38], [0.627, 9.792, 14.759], [9.588, 0.566, 19.453], [9.918, 5.945, 19.215], [2.777, 1.043, 24.804], [1.93, 7.932, 12.134], [8.285, 2.458, 16.365], [2.775, 10.109, 23.276], [6.281, 10.107, 23.275], [9.552, 10.289, 17.266], [4.528, 3.444, 22.798], [2.169, 10.448, 16.949], [6.28, 8.735, 24.745], [9.778, 8.734, 24.756], [8.039, 8.696, 22.793], [7.803, 1.847, 19.157], [2.776, 6.296, 24.805], [6.499, 4.416, 21.061], [4.528, 0.72, 22.989], [9.776, 4.854, 23.281], [8.028, 5.972, 22.985], [6.279, 1.042, 24.803], [2.804, 7.466, 21.058], [8.163, 3.441, 20.613], [4.528, 7.442, 24.377], [2.476, 0.709, 19.038], [1.02, 8.696, 22.793], [8.03, 3.446, 22.796], [8.957, 7.122, 17.922], [9.867, 2.102, 20.741], [6.26, 9.562, 21.144], [1.027, 0.723, 22.988], [2.775, 4.855, 23.283], [4.527, 5.969, 22.99], [0.985, 8.505, 20.689], [2.786, 9.971, 21.002], [6.28, 3.484, 24.751], [1.173, 4.492, 19.026], [8.03, 0.723, 22.985], [2.364, 4.474, 16.362], [9.823, 4.682, 21.077], [1.027, 3.445, 22.801], [2.774, 8.735, 24.745], [6.278, 6.294, 24.804], [8.03, 2.19, 24.378], [6.278, 4.856, 23.28], [8.068, 8.749, 17.217], [4.529, 8.694, 22.793], [6.86, 10.472, 17.111], [2.543, 4.769, 21.178], [3.746, 6.847, 11.996], [8.309, 4.692, 19.013], [9.71, 9.89, 21.171], [8.181, 9.453, 19.194], [8.03, 7.442, 24.376], [3.472, 7.622, 14.023], [9.774, 3.482, 24.754], [4.401, 3.876, 17.002], [2.704, 6.155, 15.142], [1.024, 7.443, 24.377], [1.172, 7.085, 19.159], [9.775, 6.29, 24.805], [9.778, 10.104, 23.278], [9.778, 1.039, 24.806], [1.026, 5.971, 22.989], [2.822, 5.977, 19.644], [10.144, 4.551, 17.004], [3.068, 7.37, 16.722], [1.098, 3.308, 20.751], [2.778, 3.485, 24.756], [1.027, 2.189, 24.383], [8.336, 6.754, 12.848], [6.938, 1.821, 17.313], [6.16, 7.742, 16.911], [2.009, 9.156, 13.599], [6.101, 6.566, 15.195], [0.57, 1.818, 18.377], [4.482, 9.63, 15.795], [4.442, 8.506, 17.305], [6.341, 3.906, 17.651], [0.6, 6.407, 14.697], [6.371, 8.072, 13.864], [8.178, 4.436, 16.97], [4.47, 8.74, 11.774], [4.588, 5.34, 15.52], [0.76, 2.155, 15.714], [1.017, 3.394, 17.2], [2.501, 2.031, 20.428], [7.964, 5.674, 15.402], [8.851, 8.305, 15.365], [3.783, 0.908, 16.239], [0.521, 0.332, 16.206], [5.283, 2.108, 16.252], [4.402, 7.445, 19.117], [4.162, 9.941, 18.7], [6.168, 5.294, 19.336], [9.23, 6.738, 14.539], [4.838, 9.331, 13.781], [6.907, 7.076, 20.167], [0.876, 9.96, 19.288], [9.651, 7.386, 20.685], [3.082, 2.301, 17.623], [4.237, 4.901, 18.699], [7.903, 8.426, 20.766]]}, "structure_after_r2SCAN": {"cell_angstrom": [10.5, 10.5, 30.0], "elements": "O Si Si O O Si Si O O Si O O Si O O O O O Si O O O O O O O O O Si O O Si O O O Si Si O O O Si O O O Si O O Si O O Si Si Si O Si O O O O Si O O Si Si Si O Si Si O O O O Hf Hf O Hf Hf O O O Hf Hf O O O O O O O O O O Hf O O O Hf Hf Hf O O O O O O Hf O Hf O O O O O O O O O Hf Hf Hf O O O Hf O O O Hf O O Hf Hf Hf O O Hf O O Hf O O Hf O Hf O Nb O Mg Mg O O Nb O O O Mg O O O Nb O O O Mg Nb O O O Mg Nb Mg O O O O O Nb", "tags": "100010111110100100110000101010101110111100001000010111000110101000100110121112112212122212122221121221112221121211222221211111121211212222111122111111111111111111111111111111111", "positions_angstrom": [[10.275, 0.09, 9.927], [2.773, 7.508, 6.076], [5.548, 6.995, 6.88], [3.584, 1.217, 7.821], [3.066, 0.688, 10.468], [3.217, 6.475, 8.586], [10.501, 4.893, 10.523], [2.909, 2.561, 12.234], [5.061, 9.972, 9.414], [5.661, 9.364, 10.803], [8.248, 2.551, 9.175], [2.497, 7.604, 7.675], [2.604, 0.983, 12.017], [8.548, 8.969, 5.918], [0.393, 4.509, 6.654], [10.095, 8.796, 11.821], [6.854, 7.806, 7.392], [10.115, 5.268, 9.017], [4.188, 0.865, 9.298], [6.825, 8.219, 10.871], [9.142, 8.653, 8.488], [6.147, 5.694, 6.118], [2.276, 0.732, 5.688], [8.913, 0.657, 7.455], [1.335, 3.986, 10.665], [10.33, 0.14, 5.31], [1.016, 0.678, 12.098], [8.212, 4.478, 7.362], [10.232, 10.383, 11.553], [4.796, 1.503, 5.538], [9.218, 4.098, 11.119], [2.027, 4.667, 6.608], [2.995, 6.662, 10.129], [8.871, 0.464, 12.192], [5.185, 2.076, 9.74], [0.05, 9.358, 8.908], [5.304, 3.689, 9.556], [3.27, 0.189, 13.283], [6.158, 0.025, 11.938], [5.681, 6.204, 12.233], [6.69, 4.342, 6.819], [7.545, 0.778, 5.194], [4.416, 7.71, 5.924], [2.776, 3.269, 6.198], [7.5, 0.803, 11.443], [5.593, 3.934, 7.961], [2.401, 5.958, 5.64], [9.656, 5.201, 7.47], [9.346, 6.672, 6.859], [7.319, 2.376, 11.636], [8.824, 0.057, 5.923], [2.757, 3.957, 11.448], [0.71, 7.772, 11.235], [0.906, 8.247, 9.701], [1.202, 10.078, 6.016], [2.55, 5.073, 8.096], [4.798, 6.534, 8.24], [0.215, 6.249, 11.338], [3.993, 4.207, 10.379], [6.364, 1.635, 5.951], [6.635, 4.353, 10.221], [6.475, 1.238, 7.534], [7.901, 3.402, 10.53], [3.366, 1.736, 6.305], [7.773, 1.135, 8.517], [0.888, 9.844, 7.606], [6.865, 7.331, 12.278], [8.456, 7.984, 7.184], [6.737, 3.186, 5.706], [2.814, 5.113, 12.603], [7.526, 0.272, 9.874], [1.851, 8.677, 5.422], [4.028, 8.556, 20.15], [4.184, 1.941, 23.859], [0.48, 9.587, 14.276], [9.247, 0.309, 18.898], [9.56, 5.725, 18.786], [2.433, 0.792, 24.283], [1.974, 7.991, 12.178], [7.916, 2.174, 15.761], [2.43, 9.858, 22.756], [5.936, 9.856, 22.754], [9.188, 10.069, 16.749], [4.183, 3.194, 22.278], [1.834, 10.2, 16.445], [5.936, 8.484, 24.224], [9.434, 8.483, 24.236], [7.694, 8.446, 22.273], [7.464, 1.548, 18.608], [2.431, 6.045, 24.285], [6.176, 4.162, 20.523], [4.184, 0.469, 22.468], [9.431, 4.603, 22.76], [7.683, 5.721, 22.465], [5.934, 0.792, 24.282], [2.47, 7.23, 20.525], [7.815, 3.172, 20.066], [4.183, 7.191, 23.856], [2.156, 0.446, 18.492], [0.675, 8.445, 22.273], [7.686, 3.196, 22.276], [8.616, 6.855, 17.451], [9.538, 1.866, 20.157], [5.93, 9.314, 20.62], [0.682, 0.472, 22.467], [2.43, 4.604, 22.763], [4.182, 5.718, 22.47], [0.659, 8.274, 20.176], [2.433, 9.731, 20.505], [5.935, 3.233, 24.23], [0.764, 4.23, 18.471], [7.685, 0.472, 22.464], [2.102, 4.197, 15.911], [9.459, 4.44, 20.577], [0.682, 3.194, 22.28], [2.429, 8.484, 24.224], [5.933, 6.043, 24.283], [7.685, 1.939, 23.858], [5.933, 4.605, 22.76], [7.757, 8.479, 16.699], [4.184, 8.444, 22.273], [6.522, 10.168, 16.499], [2.183, 4.542, 20.635], [3.779, 6.878, 11.922], [8.048, 4.383, 18.457], [9.353, 9.65, 20.635], [7.836, 9.201, 18.649], [7.685, 7.191, 23.856], [3.619, 7.322, 13.909], [9.429, 3.231, 24.234], [4.117, 3.555, 16.559], [2.515, 5.792, 14.717], [0.68, 7.192, 23.857], [0.819, 6.831, 18.663], [9.43, 6.04, 24.285], [9.433, 9.853, 22.758], [9.433, 0.788, 24.285], [0.681, 5.72, 22.469], [2.492, 5.748, 19.114], [9.806, 4.216, 16.28], [2.746, 7.08, 16.342], [0.741, 3.086, 20.237], [2.433, 3.234, 24.235], [0.682, 1.938, 23.862], [8.334, 6.667, 12.522], [6.612, 1.518, 16.761], [5.829, 7.483, 16.409], [2.279, 8.942, 13.87], [5.751, 6.348, 14.627], [0.199, 1.53, 17.748], [4.085, 9.406, 15.371], [4.132, 8.215, 16.861], [6.028, 3.536, 17.235], [0.468, 6.094, 14.352], [6.446, 8.135, 13.628], [7.837, 4.14, 16.445], [4.462, 8.772, 11.687], [4.386, 4.979, 15.119], [0.524, 1.9, 15.146], [0.681, 3.138, 16.668], [2.102, 1.796, 19.854], [7.636, 5.47, 14.961], [8.842, 8.031, 15.007], [3.358, 0.73, 15.537], [0.187, 0.116, 15.706], [4.964, 1.814, 15.703], [4.147, 7.172, 18.657], [3.826, 9.652, 18.242], [5.814, 5.065, 18.839], [9.101, 6.422, 14.262], [5.057, 9.524, 13.589], [6.637, 6.809, 19.651], [0.546, 9.707, 18.76], [9.328, 7.159, 20.221], [2.764, 2.005, 17.105], [3.908, 4.638, 18.216], [7.577, 8.196, 20.252]]}, "run_times": ["melt and quench of 2 cells with the learned potential PET-MAD, 64 runs (177 atoms): 2,523 to 6,088 s each on 4 vCPUs (AMD EPYC, Intel Xeon).", "r²SCAN relaxation, 128 runs (177 atoms): 108 to 919 s each on 16 vCPUs (AMD EPYC, Intel Xeon).", "HSE06 single point, 4 runs (177 atoms): 481 to 632 s each on 16 vCPUs (AMD EPYC)."]}